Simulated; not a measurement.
{"formula": "Sr5Mg24", "space_group": "I-43m", "property": "Bader charges", "method": {"name": "r²SCAN, with Bader's analysis of an all-electron density by linearised augmented plane waves (LAPW), on the structure that was relaxed by PAW", "program": "The DFT code, after a first analysis in the DFT code", "known_error": "LAPW is used since a first analysis by PAW showed a very flat density between the atoms. There a small change of the density can create, remove or multiply the electrons outside the atoms, and the DFT code warns that even a small error or strain can change an atom's charge by over 1 e. We give no figure for LAPW's own error, and these values are for one functional, one volume and one k-mesh, and for its default basis. A larger basis can still change or remove a faint maximum."}, "notes": ["Sites are numbered by element in the order of the structure's list, and are given only where an element's atoms differ by 0.05 e or more.", "A Bader charge is not an oxidation state: in a salt it's usually smaller, and in an alloy it also counts how the atoms share the space.", "Our own script averages the atoms' charges, and gives any maximum of the density on a bond between two like atoms of a non-metal or metalloid to those atoms.", "Electrons between the atoms, as in an electride, count as an atom's unless the density has a maximum there."], "structure": {"cell": {"a": 11.659}, "sites": [["Sr", "2a", 0, 0, 0], ["Sr", "8c", 0.1864, 0.1864, 0.1864], ["Mg", "24g", 0.0917, 0.0917, 0.7151], ["Mg", "24g", 0.1405, 0.1405, 0.4695]], "relaxed_in": "r²SCAN", "starting_structure": "a calculated one from the Alexandria database"}, "values": {"mean_charges_e": {"Sr": 1.16, "Mg": -0.17}, "charges_of_unlike_sites_e": {"Mg1": -0.25, "Mg2": -0.08}, "mean_basin_volumes_Å3": {"Sr": 22.5, "Mg": 27.5}, "electrons_outside_the_atoms_per_formula_unit": 1.82}, "ground_state": {"method": "r²SCAN", "program": "dft", "energy_above_hull_meV_per_atom": 70, "magnetic_order": "none"}, "notes_on_the_results": {"notes": ["The density has maxima away from the nuclei, whose 1.82 electrons per formula unit belong to no atom.", "Those maxima are faint: on the way to a nearby nucleus the density falls by at most 0.23%. The charges of a formula unit's atoms add up to the electrons outside the atoms, and so depend on them too.", "Without the faint maxima, the charge of one of Mg's sites would be about 0.15 e lower, by a rough estimate that shares each maximum equally among its nearest atoms.", "No other run in this record confirms LAPW's figures.", "The basins leave out 3% of the cell, where the density is under 0.001 electrons per bohr³ or belongs to no atom."]}, "run_times": {"this_property": ["r²SCAN single point with Bader charges (29 atoms, 5×5×5 k-mesh): 26 s on 16 vCPUs (Intel Xeon).", "r²SCAN all-electron LAPW single point with Bader charges (29 atoms, 5×5×5 k-mesh): 1.7 min on 4 vCPUs (Intel Xeon).", "Together these used 14 vCPU-minutes."]}}